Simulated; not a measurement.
{"material": "amorphous SiO₂/largely crystalline HfO₂ with an oxide layer of Tb", "family": "dipole layers between amorphous silica and largely crystalline hafnia", "design": {"dopant": "Tb", "codopant": null, "share": 50}, "added_cations_1e14_per_cm2": {"Tb": 7.26}, "method": "Learned potentials made this structure. NEP89 quenched the two films, and PET-MAD relaxed them, and then, with every mass set to 25 u, melted the middle of the stack at 5000 K, held it at 3200 K for 4.5 ps, cooled it to 1400 K in 9 ps and then to 100 K, and relaxed it. r²SCAN in our DFT code at 500 eV (PAW, Γ point, dipole correction) then relaxed it for up to 12 steps, towards 0.12 eV/Å. Atoms tagged 0 stayed where the potentials put them, and those tagged 2 moved as one body. The undoped stacks' and crystalline oxides' values were calculated beforehand in our DFT code, with the same PAW files. A threshold shift is the vacuum step of a blank, which is the same stack with a layer of HfO₂, less this stack's. The learned potential is poor for open 4f shells, so it melted Y in place of Tb, and only the DFT relaxation tells the two apart. There Tb is trivalent, with its 4f electrons held in the core, so their levels are left out of the gap.", "check_against_measurements": "This method missed its check: for six elements, differences between mean shifts were 0.32 V off, where 0.25 was allowed and predicting no change gives 0.44. That supports a large change's direction, and not its size. The other quantities are unchecked. No measured shift was compared for Tb.", "limits": "There is no silicon channel, gate metal or fixed charge, and the layer was put at the interface by hand. The potentials have no explicit long-range electrostatics. PET-MAD's energies favour large dipoles more than r²SCAN's do, so it probably exaggerates differences between layers. The slab's free faces can set its gap. The melt's height is fixed by an assumed volume for each oxide, which the added thickness mostly repeats.", "note": "This is one small glass. Its step scatters from glass to glass by 0.6 to 1.2 V, depending on the layer, so only the mean of many is a prediction. A state's shares are as our DFT code divides it among the atoms, and another division would give other shares.", "caution": "Some of these results are doubtful; see the notes after them.", "zero_of_the_shifts": "The blank only adds HfO₂ to HfO₂, which should shift nothing, yet its vacuum step lies 0.26 ± 0.05 V from that of the stack with no layer, for an unknown cause. So the zero of these shifts is unsure by about that much, and those from the blank were mostly more negative than the measured ones.", "threshold_shift_of_all_cells_V": {"mean": -0.387, "standard_error": 0.08, "cells": 128, "mean_from_the_stack_with_no_layer": -0.123}, "r2SCAN": {"vacuum_step_hafnia_less_silica_eV": 0.495, "slab_gap_eV": 3.28, "highest_filled_state_shares": {"Si": 0.0, "O": 0.95, "Hf": 0.05, "Tb": 0.0}, "lowest_empty_state_shares": {"Si": 0.11, "O": 0.62, "Hf": 0.09, "Tb": 0.18}, "threshold_shift_V": -2.29, "largest_force_left_eV_per_angstrom": 0.091, "dopants": {"Tb": {"effective_coordination_number": 4.69, "oxygen_bond_angstrom": 2.234, "share_of_its_oxygens_on_Si": 0.41, "share_of_its_oxygens_on_Hf": 0.56}}, "Si_O_Si_bridges": 43, "oxygens_on_one_Si": 10, "O_O_bonds": 0}, "structure_from_the_learned_potentials": {"cell_angstrom": [10.5, 10.5, 29.0], "elements": "Si O O Si O O Si O O O O O O O O O O O Si Si O Si O O O O Si Si O O Si O O Si Si O Si O Si Si O O O O Si Si O O O O O O O Si Si O O O Si Si Si O O Si O O O Si O O O Si O O O O Hf O O O O Hf O O O O Hf O O O O O O Hf O Hf O O Hf O O O O Hf Hf Hf Hf Hf O Hf Hf Hf Hf O Hf Hf Hf O Hf O O O O Hf O Hf O O O O O O O O O O Hf O O Hf O Hf O O O Tb Tb O Tb O Tb Tb O O O O O O Tb O O Tb O Tb", "tags": "00100110100011011001000010011011101100100111100001101101110010010111010111121121111211222212122221221222112121112122112211122111221212221122211211111111111111111111", "positions_angstrom": [[9.808, 4.388, 5.99], [6.827, 3.411, 7.784], [9.47, 6.872, 12.149], [0.954, 9.727, 6.437], [6.502, 7.398, 5.441], [4.859, 6.66, 9.878], [2.934, 4.464, 9.128], [2.878, 5.903, 8.346], [8.704, 7.545, 9.794], [0.759, 0.532, 5.451], [5.803, 4.938, 5.993], [9.678, 7.114, 7.445], [1.522, 9.258, 14.306], [4.716, 0.878, 11.458], [9.866, 4.404, 7.604], [3.014, 8.336, 9.183], [5.921, 3.186, 12.876], [4.779, 7.23, 7.278], [6.358, 0.833, 6.425], [9.111, 1.667, 10.746], [8.28, 4.0, 5.595], [10.03, 7.358, 5.882], [0.396, 3.266, 5.497], [7.738, 0.859, 7.324], [6.302, 4.175, 10.382], [0.888, 8.255, 5.756], [6.811, 3.658, 6.187], [10.007, 6.851, 10.626], [2.457, 9.845, 11.206], [4.859, 0.7, 7.141], [10.415, 4.077, 9.089], [3.026, 7.286, 11.64], [6.517, 9.791, 10.454], [3.263, 0.778, 7.576], [5.818, 3.322, 9.048], [3.186, 4.802, 10.715], [3.914, 7.117, 8.621], [10.159, 9.804, 7.459], [6.177, 0.814, 10.653], [6.037, 6.415, 6.636], [4.265, 3.652, 8.602], [8.45, 6.754, 14.74], [5.893, 1.76, 9.393], [1.507, 3.709, 8.995], [1.096, 8.481, 15.658], [0.844, 1.93, 6.302], [7.196, 6.24, 7.795], [6.655, 10.052, 5.444], [10.175, 5.834, 5.315], [2.44, 1.888, 11.721], [10.343, 5.444, 9.985], [2.39, 1.992, 6.865], [0.711, 7.934, 10.533], [3.137, 0.781, 10.82], [7.415, 8.677, 5.838], [10.039, 1.296, 11.96], [9.486, 3.033, 9.936], [3.172, 0.918, 9.201], [9.21, 0.554, 7.971], [8.287, 7.394, 8.213], [6.262, 4.488, 11.989], [6.299, 2.237, 5.58], [8.869, 8.301, 5.194], [2.287, 8.354, 10.65], [10.222, 1.77, 7.502], [7.624, 5.049, 12.744], [7.549, 1.507, 11.342], [4.045, 6.114, 11.189], [7.6, 8.695, 7.481], [9.134, 0.459, 9.593], [2.43, 9.941, 7.105], [8.134, 6.623, 13.178], [7.852, 9.925, 17.736], [9.571, 10.471, 20.166], [4.248, 7.377, 14.656], [6.298, 8.957, 23.795], [6.308, 3.894, 18.04], [9.822, 5.323, 20.171], [2.799, 8.96, 23.797], [8.625, 1.304, 15.251], [6.581, 7.669, 19.408], [6.077, 9.364, 18.502], [10.072, 2.648, 19.923], [4.544, 6.554, 21.792], [0.892, 6.92, 15.832], [4.193, 8.194, 18.869], [4.542, 2.556, 23.369], [9.796, 6.518, 23.754], [1.046, 9.279, 21.983], [2.796, 3.705, 23.806], [9.271, 7.413, 18.322], [6.293, 1.264, 23.739], [7.949, 2.576, 17.794], [2.796, 10.394, 22.263], [1.038, 1.309, 21.784], [6.298, 10.395, 22.266], [4.542, 1.304, 21.783], [3.904, 0.734, 14.718], [9.797, 10.398, 22.269], [9.798, 8.962, 23.801], [9.979, 0.956, 18.026], [4.547, 9.277, 21.978], [8.046, 1.308, 21.787], [4.548, 7.81, 23.373], [9.736, 9.344, 18.324], [8.148, 1.522, 19.562], [1.043, 2.556, 23.374], [4.05, 9.183, 15.217], [6.291, 3.705, 23.796], [0.927, 1.116, 19.634], [8.078, 6.313, 19.573], [9.883, 2.469, 16.653], [8.049, 7.811, 23.374], [6.248, 5.19, 20.062], [6.294, 5.145, 22.272], [2.795, 5.146, 22.279], [4.275, 1.816, 19.584], [2.084, 0.939, 17.899], [1.047, 7.813, 23.378], [9.794, 1.266, 23.744], [4.592, 0.282, 18.238], [2.529, 8.877, 16.546], [7.844, 5.264, 17.913], [9.796, 5.148, 22.28], [8.049, 6.557, 21.791], [0.945, 4.241, 19.573], [6.584, 0.023, 20.051], [6.238, 2.535, 19.668], [8.047, 4.031, 21.986], [8.05, 9.279, 21.981], [2.308, 2.711, 19.798], [2.796, 6.518, 23.75], [4.377, 2.951, 17.906], [2.792, 1.263, 23.734], [1.045, 4.032, 21.991], [6.299, 6.515, 23.744], [4.566, 6.342, 19.568], [6.172, 3.998, 15.918], [4.541, 4.028, 21.981], [8.044, 2.559, 23.373], [9.793, 3.708, 23.806], [2.853, 9.605, 18.462], [2.87, 0.2, 20.217], [1.042, 6.559, 21.796], [3.398, 3.713, 14.851], [2.993, 2.101, 16.343], [0.13, 0.496, 13.894], [9.221, 3.994, 15.46], [8.202, 9.177, 11.598], [0.435, 4.066, 17.637], [7.536, 3.142, 14.564], [4.486, 5.429, 15.602], [5.771, 9.267, 16.201], [4.866, 5.589, 17.753], [1.046, 9.231, 19.074], [0.894, 1.872, 15.468], [7.094, 7.705, 12.638], [8.91, 9.686, 13.552], [3.893, 2.37, 13.238], [5.077, 5.576, 12.299], [10.226, 9.249, 16.261], [9.586, 5.87, 16.499], [2.784, 5.38, 20.026], [7.966, 9.613, 15.47]]}, "structure_after_r2SCAN": {"cell_angstrom": [10.5, 10.5, 29.0], "elements": "Si O O Si O O Si O O O O O O O O O O O Si Si O Si O O O O Si Si O O Si O O Si Si O Si O Si Si O O O O Si Si O O O O O O O Si Si O O O Si Si Si O O Si O O O Si O O O Si O O O O Hf O O O O Hf O O O O Hf O O O O O O Hf O Hf O O Hf O O O O Hf Hf Hf Hf Hf O Hf Hf Hf Hf O Hf Hf Hf O Hf O O O O Hf O Hf O O O O O O O O O O Hf O O Hf O Hf O O O Tb Tb O Tb O Tb Tb O O O O O O Tb O O Tb O Tb", "tags": "00100110100011011001000010011011101100100111100001101101110010010111010111121121111211222212122221221222112121112122112211122111221212221122211211111111111111111111", "positions_angstrom": [[9.808, 4.388, 5.99], [6.827, 3.411, 7.784], [9.484, 6.851, 12.132], [0.954, 9.727, 6.437], [6.502, 7.398, 5.441], [4.849, 6.658, 9.881], [2.927, 4.459, 9.127], [2.878, 5.903, 8.346], [8.711, 7.507, 9.775], [0.759, 0.532, 5.451], [5.803, 4.938, 5.993], [9.678, 7.114, 7.445], [1.601, 9.341, 14.022], [4.67, 0.847, 11.428], [9.866, 4.404, 7.604], [3.011, 8.337, 9.164], [5.956, 3.15, 12.715], [4.779, 7.23, 7.278], [6.358, 0.833, 6.425], [9.068, 1.696, 10.713], [8.28, 4.0, 5.595], [10.03, 7.358, 5.882], [0.396, 3.266, 5.497], [7.738, 0.859, 7.324], [6.332, 4.265, 10.323], [0.888, 8.255, 5.756], [6.811, 3.658, 6.187], [10.021, 6.835, 10.623], [2.408, 9.851, 11.168], [4.859, 0.7, 7.141], [10.405, 4.069, 9.088], [2.98, 7.273, 11.602], [6.398, 9.792, 10.259], [3.263, 0.778, 7.576], [5.82, 3.366, 9.046], [3.19, 4.789, 10.713], [3.914, 7.117, 8.621], [10.159, 9.804, 7.459], [6.104, 0.798, 10.598], [6.037, 6.415, 6.636], [4.265, 3.652, 8.602], [8.347, 7.002, 14.621], [5.862, 1.816, 9.398], [1.499, 3.7, 8.983], [1.149, 8.531, 15.351], [0.844, 1.93, 6.302], [7.196, 6.24, 7.795], [6.655, 10.052, 5.444], [10.175, 5.834, 5.315], [2.383, 1.944, 11.553], [10.36, 5.428, 9.988], [2.39, 1.992, 6.865], [0.695, 7.937, 10.478], [3.105, 0.772, 10.786], [7.415, 8.677, 5.838], [10.044, 1.499, 11.908], [9.387, 3.044, 9.843], [3.182, 0.894, 9.174], [9.21, 0.554, 7.971], [8.287, 7.394, 8.213], [6.28, 4.513, 11.944], [6.299, 2.237, 5.58], [8.869, 8.301, 5.194], [2.265, 8.358, 10.624], [10.222, 1.77, 7.502], [7.606, 5.1, 12.706], [7.521, 1.396, 11.286], [4.029, 6.12, 11.193], [7.6, 8.695, 7.481], [9.148, 0.447, 9.587], [2.43, 9.941, 7.105], [8.086, 6.684, 13.069], [7.834, 9.983, 17.43], [9.538, 10.572, 19.829], [4.251, 7.558, 14.264], [6.279, 9.075, 23.455], [6.285, 4.042, 17.77], [9.814, 5.447, 19.82], [2.781, 9.078, 23.457], [8.735, 1.273, 15.038], [6.547, 7.783, 19.061], [6.027, 9.486, 18.166], [10.032, 2.768, 19.547], [4.525, 6.673, 21.453], [0.926, 6.97, 15.459], [4.173, 8.343, 18.568], [4.524, 2.675, 23.029], [9.777, 6.636, 23.414], [1.027, 9.397, 21.644], [2.777, 3.823, 23.467], [9.236, 7.535, 17.983], [6.275, 1.382, 23.4], [7.894, 2.668, 17.398], [2.778, 10.512, 21.924], [1.02, 1.427, 21.444], [6.279, 10.513, 21.927], [4.523, 1.422, 21.443], [3.902, 0.92, 14.479], [9.778, 10.517, 21.93], [9.779, 9.08, 23.462], [9.93, 1.045, 17.71], [4.528, 9.395, 21.638], [8.028, 1.426, 21.448], [4.529, 7.929, 23.034], [9.746, 9.458, 18.02], [8.136, 1.64, 19.211], [1.025, 2.675, 23.034], [4.009, 9.328, 14.882], [6.272, 3.824, 23.457], [0.904, 1.256, 19.319], [8.064, 6.442, 19.256], [9.937, 2.591, 16.399], [8.03, 7.929, 23.034], [6.233, 5.316, 19.725], [6.276, 5.263, 21.933], [2.776, 5.264, 21.939], [4.323, 1.897, 19.307], [1.973, 0.994, 17.554], [1.028, 7.931, 23.039], [9.775, 1.384, 23.404], [4.532, 0.438, 17.846], [2.556, 8.901, 16.253], [7.852, 5.361, 17.617], [9.777, 5.266, 21.94], [8.031, 6.675, 21.452], [0.977, 4.395, 19.279], [6.482, 0.16, 19.709], [6.282, 2.661, 19.363], [8.028, 4.149, 21.647], [8.031, 9.398, 21.642], [2.286, 2.815, 19.442], [2.778, 6.636, 23.41], [4.364, 3.123, 17.707], [2.773, 1.382, 23.395], [1.026, 4.15, 21.652], [6.28, 6.633, 23.404], [4.567, 6.502, 19.26], [6.074, 4.112, 15.665], [4.523, 4.146, 21.642], [8.025, 2.677, 23.034], [9.775, 3.826, 23.466], [2.802, 9.716, 18.153], [2.864, 0.324, 19.874], [1.023, 6.678, 21.456], [3.316, 3.905, 14.653], [3.036, 2.236, 16.153], [0.096, 0.564, 13.794], [9.178, 4.069, 15.187], [8.142, 9.204, 11.378], [0.465, 4.22, 17.327], [7.479, 3.041, 14.504], [4.454, 5.615, 15.317], [5.734, 9.347, 15.886], [4.858, 5.755, 17.449], [1.032, 9.268, 18.786], [0.938, 2.042, 15.21], [7.048, 7.685, 12.394], [8.865, 9.731, 13.276], [3.808, 2.586, 13.053], [5.045, 5.544, 12.302], [10.288, 9.317, 15.939], [9.634, 5.936, 16.263], [2.769, 5.508, 19.68], [7.959, 9.452, 15.212]]}, "notes_on_the_results": {"known_limit": "Where our DFT code holds a lanthanide's 4f shell in the core, it uses pslibrary's PAW files with an added f projector. That projector was set by agreement with VASP, so a repeat in VASP isn't wholly independent. "}, "run_times": ["melt and quench of 2 cells with the learned potential PET-MAD, 64 runs (164 atoms): 2,140 to 5,360 s each on 4 vCPUs (AMD EPYC, Intel Xeon).", "r²SCAN relaxation in our DFT code, 128 runs (164 atoms): 125 to 1,209 s each on 16 vCPUs (AMD EPYC, Intel Xeon).", "HSE06 single point in our DFT code, 4 runs (164 atoms): 485 to 1,834 s each on 16 vCPUs (AMD EPYC, Intel Xeon)."]}